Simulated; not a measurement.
{"step": "SiH2I2* → SiHI2* + H*", "covered_by": "W*, 23 in the cell, or 18.5 a nm²", "face": "tetragonal WSi₂(112)", "about": "Part of a network of reactions for the thermal atomic layer deposition of WSi2 on itself. The slab was cut from the crystal at rev-vdW-DF2's lattice (a = 3.226, c = 7.858 Å), and is 8.4 Å thick, with its lowest 57% of atoms held and Si outermost. In rev-vdW-DF2 it had the lowest surface energy of 19 endings of 9 low-index faces that aren't polar, each in its smallest cell, at chemical potentials midway between those of the film's equilibria with its two neighbouring solids. In rev-vdW-DF2's tests of this slab with Cl, CO and an adatom, a finer k-mesh than the energies' moved an energy of adsorption by up to 0.005 eV (0.3%), a wider cell (where the site was the same) by 0.04 eV (2.4%), and more held layers by 0.09 eV (5.5%), where the percentages are of those energies' mean size. Its outer atoms shift off their symmetric places, in patterns that lie within 0.02 eV a cell of one another. The film is taken to be this form of the crystal, though it may grow in another, or be amorphous.", "method": "Plane-wave PAW DFT in our DFT code. rev-vdW-DF2 made the structures and vibrations, from starts that learned potentials proposed, and r²SCAN+rVV10, optB88-vdW and RPBE are single points on those structures. optB88-vdW is close kin to rev-vdW-DF2, so their agreement shows little. RPBE has no dispersion, so it binds large fragments too weakly, to the slab and to each other. A star marks what is adsorbed. Energies are electronic, with no zero-point energy unless they say so. PET-MAD ran with D3 dispersion. The slab is W24Si60, with its lowest 48 atoms held, in a cell of 1.24 nm² by 30 Å, with a dipole correction. Its k-mesh is 2×2 shifted for structures and 3×3 for energies, which are extrapolated from a Gaussian smearing of 0.2 eV. Each energy had a search for lower electronic states. rev-vdW-DF2's also tested for a magnet, and the other methods have spin only where it found one. In a bond or a structure the slab's atoms are marked (s) and the layer's (l), and z is from the slab's highest atom under the layer alone. Atoms count as bonded within 1.22 times the sum of their covalent radii plus 0.1 Å, and hollows of different stacking aren't told apart. Wavenumbers are with the slab held still, so by the reduced mass the stretch of a bond to one of its atoms is too low, by up to about half where that atom is much the lighter. The layer is held still too, so the stretch of a heavy atom's bond to one of its light atoms can be several times too low. The layer serves as the surface. Its atoms stay near their places in the lowest arrangement found in which all touch the slab, and none of the slab's moves by over about 1.8 Å. Each energy is taken against that layer alone. Whatever the equation names is added to the whole layer. Whether such a layer would form, or last at a process's temperature, isn't tested here. Each reactant and product is at its lowest found, in a cell of its own with the whole layer. But SiH2I2* was sought by landing the free molecule, so a lower form may lie behind a barrier. A path may pass through such a form, and the values still count from the given one.", "the_layer_alone_in_rev-vdW-DF2": {"copies_by_their_bonds": {"W to 1 Si": 8, "W to 5 Si and 2 W": 5, "W to 2 Si": 4, "W to 3 Si and 1 W": 3, "W to 2 Si and 1 W": 2, "W to 5 Si and 1 W": 1}, "contacts_of_bonding_length_between_copies": {"W–W": 73}}, "search": "The learned potential PET-MAD began 18 scans and 40 guesses with the bonds half made, and refined the lowest.", "known_errors": ["Against 15 barriers of small molecules on Ru, Rh, Ir and NiAl, derived from measurements (three are those of functionals that match molecular beams, one of them RPBE), the mean absolute error was 0.41 eV (46% of the mean size) in rev-vdW-DF2, 0.50 (55%) in r²SCAN+rVV10, 0.35 (39%) in optB88-vdW and 0.16 (18%) in RPBE. On average rev-vdW-DF2 put the 7 from the gas 0.56 eV (77%) too low, the 5 splittings on the surface 0.29 eV (31%) too low and the 3 recombinations 0.28 eV (22%) too high. In rev-vdW-DF2, 29 differences between them of over 0.2 eV (0.87 on average) were 58% off, and 86% had the right sign. So rev-vdW-DF2 missed our pass mark (0.2 eV and 25%, with differences under 50% off and 85% right in sign). RPBE met it. Trends between faces are barely tested. No measured case had a halogen, a precursor or a large ligand, or was on Mo or a silicide.", "That check is of clean faces. Among spectators only two values were checked, water's binding among O on Ru and CO's barrier to burning among O on Rh (with 0.44 of a layer, against the measured 0.5), and the mean absolute error was 0.18 eV (20% of the mean size) in rev-vdW-DF2, 0.33 (37%) in r²SCAN+rVV10, 0.18 (21%) in optB88-vdW and 0.27 (30%) in RPBE. These are too few for a pass.", "A lower arrangement may exist. A fragment that is no step's reactant has seldom had such a start.", "Of 161 random states and tops on covered faces, a search twice as long from another seed found one lower by over 0.1 eV for 29 (18%), by 1.12 eV at most, and only a higher one for 25. It found one for 1 of the 2 that had none.", "In 14 random cases with no spin in the narrower cells, VASP's r²SCAN+rVV10 gave the saddles' heights over their two ends within 0.008 eV of this program's on average (1.0% of their mean size), and 0.04 eV at worst."], "outcome": "Its barrier is unknown, which doesn't show that the step is slow. DFT converged no saddle on the lowest proposed path, and gave no sound estimate of its top.", "notes": ["SiHI2* has no energy on this layer, as no state was found in which both stay whole.", "SiH2I2* is bound differently on the clean face (no bond to the slab), so the two faces' values are of unlike states.", "SiH2I2* is taken as it lands from the gas, with no full bond from its Si to the slab. A form with one may be much lower, and may be the one in which it lands on another face."], "doubts": ["Some of these results are doubtful; see the notes after them."], "notes_on_the_results": {"doubts": ["In rev-vdW-DF2 1 of 2 starts of SiH2I2* didn't stay as they were. The lowest of those became SiH* + H* + 2 I*, 4.54 eV below the given state, which may be short-lived.", "On PET-MAD 108 of 112 starts of SiH2I2* broke up, so it may split as it lands. Its state is only the lowest that stayed whole."]}, "run_times": ["a search for a fragment's layers with the learned potential PET-MAD (112 atoms): 5,081 s on 16 vCPUs (AMD EPYC).", "anneals by molecular dynamics, and relaxations with a learned potential, and not DFT (107 atoms): 39 s on one shared H100.", "relaxations with a learned potential, and not DFT (107 atoms): 2 s on one shared H100.", "rev-vdW-DF2 relaxation of a slab in our DFT code, 4 runs (107 atoms): 163 to 256 s each on 16 vCPUs (AMD EPYC).", "rev-vdW-DF2 single point on a slab in our DFT code, with a search for lower electronic states, 3 runs (107 atoms): 38 to 632 s each on 16 vCPUs (AMD EPYC).", "a search for a fragment's poses with the learned potential PET-MAD (112 atoms): 1,930 s on 16 vCPUs (Intel Xeon).", "a search for a step's saddles with the learned potential PET-MAD (112 atoms): 2,612 s on 16 vCPUs (AMD EPYC).", "rev-vdW-DF2 search for a saddle and its ends in our DFT code, with the learned potential PET-MAD choosing the steps, 2 runs (112 atoms): 4,487 to 4,985 s each on 16 vCPUs (AMD EPYC).", "r²SCAN+rVV10 single point on a slab in our DFT code, with a search for lower electronic states (107 atoms): 255 s on 16 vCPUs (AMD EPYC).", "optB88-vdW single point on a slab in our DFT code, with a search for lower electronic states (107 atoms): 81 s on 16 vCPUs (AMD EPYC).", "RPBE single point on a slab in our DFT code, with a search for lower electronic states (107 atoms): 72 s on 16 vCPUs (AMD EPYC).", "rev-vdW-DF2 relaxation of a held top in our DFT code, with the learned potential PET-MAD choosing the steps, 2 runs (112 atoms): 830 to 1,215 s each on 16 vCPUs (Intel Xeon)."]}